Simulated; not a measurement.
{"formula": "CsTlSiF6", "space_group": "P312", "property": "spin–orbit splittings at the band edges", "method": {"name": "r²SCAN with spin–orbit coupling", "program": "dft", "known_error": "In our tests on 11 semiconductors with no atom heavier than tellurium, r²SCAN's split-off energies were typically 5% under the measured ones (in Carrier and Wei, arXiv:cond-mat/0403409), while its gaps are usually too narrow, and its spin splittings have had only one test against measurement (Sakano et al., arXiv:1205.3005)."}, "notes": ["The bands, and so the gap, were made self-consistent with spin–orbit coupling, with no atom moved.", "The remaining notes are on the crystal's structure and ground state.", "Without spin–orbit coupling, the gap in r²SCAN of a halide of Tl or Pb is typically about 10% too narrow.", "With spin–orbit coupling a gap in r²SCAN is usually too narrow, so it needn't be nearer the real one than the gap without."], "values": {"r²SCAN_gap_without_the_coupling_eV": 4.98, "r²SCAN_gap_with_the_coupling_eV": 4.78, "valence_top_at": "H", "conduction_bottom_at": "A", "valence_spin_splitting_meV": 10, "conduction_spin_splitting_meV": 0, "conduction_spin_splitting_coefficient_α_eV_Å": "under 0.05"}, "structure": {"cell": {"a": 6.299, "c": 5.408}, "sites": [["Cs", "1a", 0, 0, 0], ["Tl", "1d", "1/3", "2/3", 0.5], ["Si", "1f", "2/3", "1/3", 0.5], ["F", "6l", 0.4452, 0.1134, 0.6812]], "relaxed_in": "r²SCAN", "starting_structure": "a calculated one from the Alexandria database"}, "ground_state": {"method": "r²SCAN", "program": "dft", "energy_above_hull_meV_per_atom": 65, "magnetic_order": "none"}, "notes_on_the_results": {"notes": ["Without the coupling, neither edge is a threefold level that lies clear of the other bands, so no split-off energy is given.", "Spins at the valence edge: the band's two branches lie 9.7 meV apart. The edge is a valley away from the k-points at which time reversal makes them meet, so it has no linear coefficient.", "Spins at the conduction edge: the band's two branches lie within 1 meV of each other. Near A they have no splitting that is linear in k, or one with a coefficient under 0.05 eV Å. The fit gives about 0.014, which is too small to be resolved here."]}, "run_times": {"this_property": ["r²SCAN+SOC single point with band energies (9 atoms, 80 k-points, with a search for the band edges over many further k-points): 30 s on 16 vCPUs (Intel Xeon)."]}}